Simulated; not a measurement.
{"formula": "LiScIn2Cl6", "space_group": "Fm-3m", "property": "orbital make-up of the electronic states", "method": {"name": "r²SCAN+rVV10, with Löwdin's projections of the states", "program": "our DFT code", "known_error": "In our tests on 61 crystals, our DFT code and VASP agreed within 0.05 eV on a centre and 1 point on a share nine times in ten, but another choice of orbitals often changes a share by 10 to 60% of itself, and typically moves a centre by 0.1 eV, or by 0.3 for an early metal's d and 0.7 for a metal's p."}, "notes": ["Our DFT code projects the states on free atoms' orbitals, made orthogonal by Löwdin's method, and our own script averages over energy, so counts and shares are approximate.", "A shell's centre is the mean energy of the middle 80% of its filled states, over all its element's atoms, and its marks are the means around their 10% and 90% points. Its count includes its share of the bonds, so a formally empty shell has one too.", "Energies are from the valence-band top, and states are counted down to −17 eV. A shell may have gaps between its marks, so its centre is a mean and needn't be a level. Weight in a distant band can pull a mark far out, and the centre too.", "The shares of the highest filled and the lowest empty state are means over any states that are degenerate with them. Those within 0.3 eV can differ, since a flatter band nearby can outweigh that state.", "The rest of the states lies in shells that aren't named, such as most elements' outer s, or in no orbital, as between the atoms. Most metals' empty p shells aren't projected on, so their neighbours' counts and shares take in part of that weight.", "The d shell of Sc is wide enough to take in part of the neighbours' states, so its weight in the filled states can be too high.", "These states are calculated without spin–orbit coupling, which would split In 5p.", "The remaining notes are on the crystal's structure and ground state.", "The gap of a halide in r²SCAN+rVV10 is typically 25 to 35% too narrow, by our tests."], "values": {"filled_shells": {"Sc 3d": {"electrons_per_atom": 1.5, "centre_eV": null, "lower_mark_eV": null, "upper_mark_eV": -1.8}, "In 5s": {"electrons_per_atom": 2.0, "centre_eV": -1.65, "lower_mark_eV": -4.0, "upper_mark_eV": -0.3}, "In 5p": {"electrons_per_atom": 0.6, "centre_eV": null, "lower_mark_eV": null, "upper_mark_eV": -1.5}, "Cl 3p": {"electrons_per_atom": 5.5, "centre_eV": -2.26, "lower_mark_eV": -3.7, "upper_mark_eV": -1.0}}, "shares_within_0.3_eV_of_the_valence_band_top_percent": {"In 5s": 56, "Cl 3p": 42, "Sc 3d": 1, "In 5p": 1, "the rest": 1}, "shares_within_0.3_eV_of_the_conduction_band_bottom_percent": {"Sc 3d": 83, "Cl 3p": 8, "In 5p": 6, "the rest": 3}, "shares_of_the_highest_filled_state_percent": {"In 5s": 53, "Cl 3p": 46, "the rest": 1}, "shares_of_the_lowest_empty_state_percent": {"Sc 3d": 87, "In 5p": 6, "Cl 3p": 4, "the rest": 4}}, "structure": {"cell": {"a": 9.924}, "sites": [["Li", "4a", 0, 0, 0], ["Sc", "4b", 0.5, 0.5, 0.5], ["In", "8c", 0.25, 0.25, 0.25], ["Cl", "24e", 0.2515, 0, 0]], "relaxed_in": "r²SCAN+rVV10", "starting_structure": "a calculated one from the Open Quantum Materials Database"}, "ground_state": {"method": "r²SCAN+rVV10", "program": "our DFT code", "energy_above_hull_meV_per_atom": 5, "magnetic_order": "none"}, "notes_on_the_results": {"notes": ["Part of Sc 3d lies far down, among the s bands, which pull its lower mark down to −11.8 eV, and can pull its centre too, which comes out at −3.54 eV, so neither is given as a value.", "Part of In 5p lies far down, among the s bands, which pull its lower mark down to −14.5 eV, and can pull its centre too, which comes out at −4.74 eV, so neither is given as a value.", "The remaining notes are on the crystal's structure and ground state.", "The crystal lies 5 meV per atom above another structure of this formula, one from Alexandria in space group P2_1/c."]}, "run_times": {"this_property": ["Our DFT code, r²SCAN+rVV10 single point with density of states (10 atoms, 5×5×5 k-mesh, 10×10×10 k-mesh for the density of states): 11 s on 16 vCPUs (Intel Xeon)."]}}